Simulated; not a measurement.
{"property": "binding of a point defect to a dislocation", "host": "InP", "host_structure": "zinc-blende", "dislocation": "perfect screw dislocation", "burgers_vector": "1/2⟨110⟩, 4.18 Å long", "line": "⟨110⟩", "form": "glide set, reconstructed with a double period, which in r²SCAN lies 0.01 eV/Å above the lowest form found", "defect": "Al in place of In", "series": ["Substitutes for In, and its vacancy, at the perfect screw dislocation (glide set) in InP, by defect", "Al in place of In at the dislocations of InP, by dislocation"], "definition": "The defect's energy in the perfect crystal less that at its best place found at the core, each over the same cell without it, so that a positive value means attraction. The defect is defined by the atoms added and removed, and may take any shape. The main value has the Fermi level at the middle of each method's own gap, and on each side the charge that HSE06 makes stable there, among those found. The cores' own bands keep their filling.", "cell": "A periodic cell of 576 atoms, 16.7 Å long along the line, has two straight dislocations of opposite sign. Each lies 20 Å from the nearest other, and the cell was strained to cancel its mean stress, except along the line. They were begun undissociated, and the cell is too small for widely split partials. One dislocation takes the defect.", "method": "Plane-wave PAW DFT in our DFT code, at 0 K, with no vibrations or spin–orbit coupling. Every run has a cutoff of 330 eV (the middle of its fade, and below the program's default for many elements) and Gaussian smearing of 0.01 eV. r²SCAN relaxed the structures, at its own lattice. The values in HSE06 and a dielectric-dependent r²SCAN hybrid (10.3% exact exchange, which is 1/ε∞ in r²SCAN) are single points on those. Each supercell's energy follows our DFT code's search for lower electronic states, magnetic ones included. The reference is a perfect supercell of 576 atoms with the same length along the line. Forces are under 0.02 eV/Å, at the k-point (¼, ¼, ¼). Charged cells have Kumagai and Oba's correction, with r²SCAN's static permittivity (a mean of 12.7), and the two cells are aligned by the potential at the atoms farthest from the cores. A charge counts only where our own test finds its carriers bound to the defect, and not spread through the cell or along a core. A carrier that only a hybrid's own relaxation would trap is missed.", "search": "At the core the learned potential PET-MAD made 64 relaxations, from unlike sites and from random leaps. At each charge of the main search another learned potential relaxed 44 starts. DFT relaxed 27 structures: the lowest of those and some sites picked for their strain or bonding, and at other charges its own lowest and some with a bond opened. The perfect crystal was searched likewise, with 3 in DFT.", "known_errors": "This kind of calculation missed its small check against measurements. In Si, r²SCAN binds neutral O 44% and neutral B 90% more strongly than measured, and neutral Au 53% more weakly, though measurements average over sites. A weaker check of sites, mostly against images of nitride alloys, passed with 9 of 10: in eight cases in GaN, AlN and diamond (four from one experiment) r²SCAN puts the solute on the observed side of the core, as its size alone would, and in GaN it picks the dislocation that gathers more Al, but not the one that gathers more Mg. Binding energies in other hosts, and the charge levels, are unchecked. In 15 repeats, a cell with 1.8 times the atoms changed r²SCAN's binding by 0.025 eV (3%) on average, and by up to 0.08 eV (20%) for a charged dopant in GaAs. In 5, a longer line changed it by 0.016 eV (1%) on average. In 29 random cases, two searches from different seeds, one twice as wide and neither with exchanges of atoms, gave main values within 0.05 eV in 25. For a vacancy and an interstitial in SiC they differed by 0.6 and 0.7 eV (19 and 66%). In 6 cases the energy at some charge differed by over 0.1 eV, so the other charges and the levels are less sure. On 67 bindings in 14 semiconductors, r²SCAN in VASP differed by 0.024 eV (2%) on average, and at most by 0.18 eV (43%), for Cu in InP. That leaves out five in which VASP ended in another spin state, and those in which it gave no value. In 58 tests of r²SCAN, PBEsol and RPBE on small cells, these settings gave forces within 0.5% of those at 600 eV with the default cores.", "charge": {"at_the_core": 0, "in_the_perfect_crystal": 0}, "binding_energy_eV": {"r²SCAN": 0.03, "HSE06": 0.04, "dielectric-dependent r²SCAN hybrid": 0.03}, "agreement": "At least one is within 0.03 eV of zero, so the sign is unsure. They span 0.01 eV, or 30% of their mean size.", "by_charge": {"+2": {"r²SCAN at the core": "4 P at 2.37–2.43 Å, 0.0 μB, but not stable while the clean core is neutral, so the core itself may hold these carriers", "r²SCAN in the perfect crystal": "leaves holes in a band"}, "+1": {"r²SCAN at the core": "4 P at 2.37–2.44 Å, 1.0 μB, but not stable while the clean core is neutral, so the core itself may hold these carriers", "r²SCAN in the perfect crystal": "not calculated"}, "0": {"r²SCAN at the core": "4 P at 2.37–2.43 Å, 0.0 μB", "r²SCAN in the perfect crystal": "4 P at 2.40 Å, 0.0 μB", "binding_eV": {"r²SCAN": 0.03, "HSE06": 0.04}}, "−1": {"r²SCAN at the core": "4 P at 2.37–2.43 Å, 1.0 μB, but not stable while the clean core is neutral, so the core itself may hold these carriers", "r²SCAN in the perfect crystal": "not calculated"}, "−2": {"r²SCAN at the core": "3 P + 1 In at 2.29–2.79 Å, 0.0 μB, but not stable while the clean core is neutral, so the core itself may hold these carriers", "r²SCAN in the perfect crystal": "leaves electrons in a band"}}, "charge_levels": {"about": "Transitions between the charges that count, in eV above the perfect crystal's valence edge, so with no shallow, hydrogen-like ones. HSE06 has only the charges that r²SCAN makes stable, or nearly so, in or near its gap, at the core or in the crystal. The core's are given only within the window in which the clean core stays neutral, as judged by the clean array's bands and by opening a bond to trap two carriers.", "r²SCAN": {"crystal's_gap": 1.03, "in_the_perfect_crystal": "none found", "window": [0.25, 0.93], "at_the_core": "none found", "binding_eV_with_the_Fermi_level_at_the_window's_ends": [0.03, 0.03]}, "HSE06": {"crystal's_gap": 1.36, "in_the_perfect_crystal": "none found", "window": [0.55, 1.25], "at_the_core": "none found", "binding_eV_with_the_Fermi_level_at_the_window's_ends": [0.05, 0.04]}}, "by_place": {"about": "r²SCAN's binding at each unlike place that it relaxed, with the charge 0 there and in the perfect crystal.", "columns": ["x from the core's middle (Å)", "y", "the clean site's volume (% over the crystal's)", "nearest atoms", "binding (eV)"], "rows": [[-4.9, 0.8, -2.7, "4 P at 2.37–2.43 Å", 0.03], [-2.4, 4.3, -2.5, "4 P at 2.37–2.43 Å", 0.02], [10.0, -9.5, 0.1, "4 P at 2.40–2.41 Å", 0.0, "between the dislocations"], [-4.8, 0.8, -0.1, "4 P at 2.38–2.44 Å", -0.03], [3.9, -2.7, 0.0, "4 P at 2.40–2.41 Å", -0.03], [-1.4, 1.0, 11.0, "3 P + 1 In at 2.36–2.93 Å", -0.35]]}, "structures_in_r²SCAN": {"about": "Of the main states. Atoms are given in Å from the guest, with z along the line, and at the core y normal to {111}. The crystal's nearest neighbours are 2.56 Å apart. A Löwdin charge depends on its basis, and suits only a comparison of the two places.", "clean_core": {"period_ang": 8.35, "in_8.35_ang_of_line": {"rings_of_3_4_5_or_7_atoms": {"5": 4, "7": 8}, "atoms_without_their_four_usual_neighbours": {"In bonded to 1 In and 3 P": 2, "P bonded to 3 In and 1 P": 2}}, "shortest_and_longest_bonds_ang": {"In–P": [2.52, 2.69], "P–P": [2.26, 2.26], "In–In": [2.95, 2.95]}, "least_and_greatest_bond_angle_deg": [90, 128]}, "at_the_core": {"ang_from_the_core's_middle": 4.9, "clean_site's_Voronoi_volume_percent_over_the_crystal's": -2.7, "clean_site's_neighbours": {"P": 4}, "electron's_potential_energy_at_the_clean_site_over_the_far_atoms'_eV": 0.11, "nearest_atoms": "4 P at 2.37–2.43 Å", "ang_off_its_site": 0.03, "host_atoms_that_moved_over_0.3_bonds": 0, "Lowdin_charge_e": 0.41, "moment_added_to_the_cell_muB": 0.0, "atoms": ["Al 0.00 0.00 0.00", "P 1.13 -0.81 -1.92", "P -2.23 -0.81 0.10", "P 0.02 2.41 -0.31", "P 1.21 -0.78 1.96", "In 3.53 0.13 1.18", "In 1.43 -3.34 -1.43", "In 3.52 0.09 -1.76", "In -1.18 3.38 1.74", "In -3.51 0.00 -2.00", "In -2.19 -3.36 0.48", "In -3.49 0.00 2.16", "In 0.10 0.04 4.12", "In 0.11 0.04 -4.16", "In 2.38 3.46 -0.62", "In -1.19 3.38 -2.38", "In 1.40 -3.31 2.67"]}, "in_the_perfect_crystal": {"nearest_atoms": "4 P at 2.40 Å", "ang_off_its_site": 0.0, "host_atoms_that_moved_over_0.3_bonds": 0, "Lowdin_charge_e": 0.41, "moment_added_to_the_cell_muB": 0.0, "relaxation_volume_from_the_cell's_pressure_ang3": -12.1, "atoms": ["Al 0.00 0.00 0.00", "P 0.00 2.40 0.00", "P -2.27 -0.80 0.00", "P 1.13 -0.80 1.97", "P 1.13 -0.80 -1.97", "In 3.58 0.00 2.06", "In -1.19 3.37 2.07", "In 1.19 -3.37 2.06", "In 3.57 0.00 -2.07", "In -3.58 0.00 2.07", "In -1.19 3.37 -2.07", "In 1.19 -3.37 -2.07", "In 2.38 3.37 0.00", "In -3.57 0.00 -2.07", "In -2.38 -3.37 0.00", "In 0.00 0.00 4.14", "In 0.00 0.00 -4.14"]}}, "run_times": ["r²SCAN relaxation of the host alone in the dipole's cell, with a search for lower electronic states, in our DFT code (576 atoms): 54 s on one H200.", "a search of a defect's sites and shapes, with the learned potential PET-MAD, 2 runs (576 atoms): 209 to 264 s each on 16 vCPUs (AMD EPYC).", "r²SCAN relaxation of the defect in the dipole's cell, with a search for lower electronic states, in our DFT code, 27 runs (576 atoms): 50 to 486 s each on one H100.", "relaxations with a learned potential, and not DFT, 8 runs (576 atoms): 2 to 14 s each on one shared H100.", "r²SCAN relaxation of the host after the guest has left, in the dipole's cell, with a search for lower electronic states, in our DFT code (576 atoms): 68 s on one H100.", "HSE06 single point of the defect in the dipole's cell, with a search for lower electronic states, in our DFT code, 3 runs (576 atoms): 117 to 135 s each on one H100.", "HSE06 single point of the host alone in the dipole's cell, with a search for lower electronic states, in our DFT code (576 atoms): 109 s on one H200.", "r²SCAN relaxation of carriers that the clean core traps, in the dipole's cell, with a search for lower electronic states, in our DFT code, 3 runs (576 atoms): 59 to 450 s each on one H200.", "r²SCAN relaxation of carriers that the clean core traps, in the dipole's cell, with a search for lower electronic states, in our DFT code (576 atoms): 65 s on one H100.", "HSE06 single point of carriers that the clean core traps, in the dipole's cell, with a search for lower electronic states, in our DFT code, 2 runs (576 atoms): 107 to 114 s each on one H200.", "dielectric-dependent r²SCAN hybrid single point of the defect in the dipole's cell, with a search for lower electronic states, in our DFT code (576 atoms): 154 s on one H100.", "dielectric-dependent r²SCAN hybrid single point of the host alone in the dipole's cell, with a search for lower electronic states, in our DFT code (576 atoms): 151 s on one H100.", "r²SCAN relaxation of the host alone in the perfect supercell, with a search for lower electronic states, in our DFT code (576 atoms): 46 s on one H100.", "r²SCAN relaxation of the defect in the perfect supercell, with a search for lower electronic states, in our DFT code, 3 runs (576 atoms): 49 to 65 s each on one H100.", "HSE06 single point of the defect in the perfect supercell, with a search for lower electronic states, in our DFT code (576 atoms): 124 s on one H100.", "HSE06 single point of the host alone in the perfect supercell, with a search for lower electronic states, in our DFT code (576 atoms): 111 s on one H200.", "dielectric-dependent r²SCAN hybrid single point of the defect in the perfect supercell, with a search for lower electronic states, in our DFT code (576 atoms): 165 s on one H100.", "dielectric-dependent r²SCAN hybrid single point of the host alone in the perfect supercell, with a search for lower electronic states, in our DFT code (576 atoms): 148 s on one H200."]}